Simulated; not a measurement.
{"property": "energy of a planar fault", "host": "InN", "host_structure": "wurtzite", "fault": "inclusion of four cubically stacked layers on (0 0 0 1)", "series": ["The inclusion of four cubically stacked layers on (0 0 0 1) in wurtzite crystals", "Planar faults in wurtzite InN"], "definition": "The energy is the excess over the perfect crystal, for each unit of the fault's area. The energy is the whole inclusion's, with both its faces.", "method": "r²SCAN, with plane waves and PAW, in a periodic cell of 40 atoms with no vacuum, and one fault in its 57 Å. The stacking defines the structure, so none was searched for. The atoms and the cell relaxed along the normal, keeping the threefold symmetry. The plane waves faded out smoothly about a cutoff of 510 eV, with Gaussian smearing of 0.01 eV, and energies are taken to zero width. It was relaxed on 8×8×1 (generalised) k-points, and its energy is on 13×13×1 (generalised). The DFT code's search for lower electronic states ran on each final structure, and included magnetic ones. HSE06, PBEsol and LDA repeated it as single points on r²SCAN's structures, at 480, 480 and 480 eV. The structures were scaled by 0.998 for PBEsol and 0.988 for LDA, which brings the pure host to that functional's own volume. HSE06 took the coarser mesh, and its energies add r²SCAN's change from that to the finer one. TASK gave band edges alone. There is no spin–orbit coupling, and no vibration or temperature. Neighbours are listed out to 2.64 Å, or to 1.22 times the nearest one's distance if that is more.", "known_errors": "Against measured intrinsic, I2 and single Shockley faults in 20 semiconductors, the median error was 10% (6 mJ/m²) in r²SCAN, 11% in HSE06, 18% in PBEsol and 29% in LDA. r²SCAN missed by a factor of 1.7 to 4.6 in ZnO, where it was low, and in GaN, InN, BeO, ZnS and ZnSe, where it was high. Other stackings' energies weren't checked. Cells half as long again moved 14 faults' energies by 1.2 mJ/m² (0.5%) on average, and at most by 9 (2.5%).", "fault_energy_mJ_per_m2": {"r2SCAN": 168, "HSE06": 203, "PBEsol": 137, "LDA": 138}, "agreement": "The methods agree on the sign. They span 66, or 41% of their mean size.", "band_edges": {"about": "These are one-electron levels of the repeated cell, with no exciton. Each shift is from the perfect crystal's edge, aligned by the atoms' potentials midway between faults, and a narrowing over the gap means that the bands overlap. r²SCAN looked for the edges at the crystal's valleys and along lines of the plane's zone, and the other functionals took its best k-points, which are in the cell's first two reciprocal vectors. A share is a level's within 10 Å of a fault's middle, where 35% of the atoms lie. A level that the fault binds weakly or repels depends on the faults' spacing, and on the field that their steps of potential leave between them. A shift away from the gap comes from the repetition, and a lone fault has none. Against 12 measured falls of an exciton's energy at stacking faults, HSE06's narrowing had a median error of 23% (0.03 eV). It was within 15% for six of seven faults in 4H-SiC and 78% too large for the (4,1) fault, and 31 to 52% too small in GaN, ZnO and GaAs. Other boundaries' levels weren't checked. Cells half as long again moved five narrowings by 0.02 eV (14%) on average, and more than doubled 3C-SiC's, which is polar.", "HSE06": {"perfect_gap_eV": 0.679, "narrowing_eV": 0.174, "last_filled_level": {"shift_eV": 0.108, "share_near_a_fault": 0.58, "k_in_the_plane": [0.0, 0.0]}, "first_empty_level": {"shift_eV": -0.066, "share_near_a_fault": 0.44, "k_in_the_plane": [0.0, 0.0]}}, "r2SCAN": {"perfect_gap_eV": 0.08, "narrowing_eV": 0.08, "last_filled_level": {"shift_eV": 0.09, "share_near_a_fault": 0.58, "k_in_the_plane": [0.0, 0.0]}, "first_empty_level": {"shift_eV": 0.01, "share_near_a_fault": 0.58, "k_in_the_plane": [0.0, 0.0]}}, "TASK": {"perfect_gap_eV": 0.597, "narrowing_eV": 0.191, "last_filled_level": {"shift_eV": 0.117, "share_near_a_fault": 0.57, "k_in_the_plane": [0.0, 0.0]}, "first_empty_level": {"shift_eV": -0.074, "share_near_a_fault": 0.45, "k_in_the_plane": [0.0, 0.0]}}, "agreement_on_the_narrowing": "The methods agree on the sign. They span 0.111, or 75% of their mean size."}, "rise_in_an_electron's_potential_energy_across_the_fault_towards_the_cation_face_eV": {"r2SCAN": -0.372, "HSE06": -0.455, "PBEsol": -0.329, "LDA": -0.33}, "at_the_fault_r2SCAN": {"energy_for_each_cell_of_the_plane_meV": 114.0, "area_of_that_cell_ang2": 10.9, "on_the_coarser_mesh_mJ_per_m2": 168, "expansion_along_the_normal_ang": 0.077, "before_relaxing_mJ_per_m2": 172, "layers_by_cubic_or_hexagonal_stacking": "hhhhhhhhcccchhhhhhhh", "nearest_inequivalent_atoms": [{"element": "In", "height_ang": -5.4, "stacking": "cubic", "neighbours_ang": "3 N at 2.164, 1 N at 2.174", "bader_charge_e": 1.55}, {"element": "N", "height_ang": -3.23, "stacking": "cubic", "neighbours_ang": "3 In at 2.166, 1 In at 2.174", "bader_charge_e": -1.53}, {"element": "In", "height_ang": -2.53, "stacking": "cubic", "neighbours_ang": "3 N at 2.166, 1 N at 2.173", "bader_charge_e": 1.53}, {"element": "N", "height_ang": -0.35, "stacking": "cubic", "neighbours_ang": "3 In at 2.166, 1 In at 2.173", "bader_charge_e": -1.53}, {"element": "In", "height_ang": 0.35, "stacking": "cubic", "neighbours_ang": "3 N at 2.166, 1 N at 2.174", "bader_charge_e": 1.53}, {"element": "N", "height_ang": 2.52, "stacking": "cubic", "neighbours_ang": "3 In at 2.166, 1 In at 2.174", "bader_charge_e": -1.53}, {"element": "In", "height_ang": 3.23, "stacking": "cubic", "neighbours_ang": "3 N at 2.166, 1 N at 2.174", "bader_charge_e": 1.53}, {"element": "N", "height_ang": 5.4, "stacking": "cubic", "neighbours_ang": "3 In at 2.164, 1 In at 2.174", "bader_charge_e": -1.54}]}, "perfect_crystal_r2SCAN": {"space_group": "P6_3mc (186)", "unstrained_cell_to_which_the_indices_refer": {"a_ang": 3.548, "b_ang": 3.548, "c_ang": 5.722, "alpha": 90.0, "beta": 90.0, "gamma": 120.0}, "bulk_modulus_at_fixed_shape_and_sites_GPa": 140, "unstrained_gap_eV": 0.08, "atoms": [{"element": "N", "neighbours_ang": "3 In at 2.161, 1 In at 2.171", "bader_charge_e": -1.55}, {"element": "In", "neighbours_ang": "3 N at 2.161, 1 N at 2.171", "bader_charge_e": 1.55}]}, "structure_r2SCAN": {"space_group": "R3m (160)", "cell_ang": [[3.548, 0.0, 0.0], [1.774, 3.072, 0.0], [-1.774, 1.024, 57.297]], "atoms_ang": ["In 0.000 0.000 -0.037", "N 1.774 3.072 2.132", "In 3.548 2.048 2.825", "N 3.548 2.048 4.994", "In 1.774 3.072 5.686", "N 1.774 3.072 7.856", "In 3.548 2.048 8.548", "N 3.548 2.048 10.717", "In 1.774 3.072 11.410", "N 1.774 3.072 13.579", "In 3.548 2.048 14.272", "N 3.548 2.048 16.441", "In 1.774 3.072 17.134", "N 1.774 3.072 19.303", "In 3.548 2.048 19.996", "N 3.548 2.048 22.164", "In 1.774 3.072 22.861", "N 1.774 3.072 25.035", "In 1.774 1.024 25.739", "N 1.774 1.024 27.912", "In 0.000 2.048 28.616", "N 0.000 2.048 30.789", "In 1.774 3.072 31.493", "N 1.774 3.072 33.667", "In 1.774 1.024 34.366", "N 1.774 1.024 36.535", "In 1.774 3.072 37.228", "N 1.774 3.072 39.397", "In 1.774 1.024 40.090", "N 1.774 1.024 42.259", "In 1.774 3.072 42.952", "N 1.774 3.072 45.121", "In 1.774 1.024 45.813", "N 1.774 1.024 47.983", "In 1.774 3.072 48.675", "N 1.774 3.072 50.844", "In 1.774 1.024 51.537", "N 1.774 1.024 53.706", "In 1.774 3.072 54.399", "N 1.774 3.072 56.568"]}, "run_times": ["r²SCAN relaxation of the perfect crystal, in the DFT code (4 atoms): 14 s on 8 vCPUs (AMD EPYC).", "r²SCAN relaxation of a fault, with single points of it and of the perfect crystal, in the DFT code (40 atoms): 594 s on 16 vCPUs (AMD EPYC 9755).", "HSE06 single points on r²SCAN's structures, in the DFT code (40 atoms): 1,327 s on 16 vCPUs (Intel Xeon).", "PBEsol search for the perfect crystal's volume, in the DFT code (4 atoms): 5 s on 8 vCPUs (AMD EPYC).", "PBEsol single points on r²SCAN's structures, in the DFT code (40 atoms): 319 s on 16 vCPUs (Intel Xeon 6975P-C).", "LDA search for the perfect crystal's volume, in the DFT code (4 atoms): 6 s on 8 vCPUs (AMD EPYC).", "LDA single points on r²SCAN's structures, in the DFT code (40 atoms): 683 s on 16 vCPUs (Intel Xeon).", "TASK single points on r²SCAN's structures, in the DFT code (40 atoms): 328 s on 16 vCPUs (AMD EPYC)."]}